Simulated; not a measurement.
{"formula": "TiSe3", "space_group": "P2_1/m", "property": "Bader charges", "method": {"name": "r²SCAN+rVV10, with Bader's analysis of the density", "program": "our DFT code", "known_error": "In our tests on over 100 crystals, our DFT code's and VASP's mean charges of an element differed by 0.01 e in the median, and by about 0.3 e at most, in perchlorates, where our DFT code's match a calculation with all the electrons."}, "notes": ["Sites are numbered by element in the order of the structure's list, and are given only where an element's atoms differ by 0.05 e or more.", "A Bader charge is not an oxidation state: in a salt it's usually smaller, and in an alloy it also counts how the atoms share the space.", "Our own script averages the atoms' charges, and gives any maximum of the density on a bond between two like atoms of a non-metal or metalloid to those atoms."], "caution": "The crystal's structure or ground state is in some doubt; see the notes after the results.", "values": {"mean_charges_e": {"Ti": 1.67, "Se": -0.56}, "charges_of_unlike_sites_e": {"Se1": -0.4, "Se2": -0.4, "Se3": -0.87}, "mean_basin_volumes_Å3": {"Ti": 9.7, "Se": 25.8}}, "structure": {"cell": {"a": 5.328, "b": 3.551, "c": 9.279, "beta": 97.82}, "sites": [["Ti", "2e", 0.2144, 0.25, 0.3443], ["Se", "2e", 0.0465, 0.25, 0.8203], ["Se", "2e", 0.6132, 0.25, 0.8277], ["Se", "2e", 0.7371, 0.25, 0.4504]], "relaxed_in": "r²SCAN+rVV10", "starting_structure": "a calculated one from the Alexandria database"}, "ground_state": {"method": "r²SCAN+rVV10", "program": "our DFT code", "energy_above_hull_meV_per_atom": 11, "magnetic_order": "none"}, "notes_on_the_results": {"notes": ["The remaining notes are on the crystal's structure and ground state.", "In r²SCAN+rVV10, a gap as narrow as this crystal's is often half the real one, or less."]}, "run_times": {"this_property": ["Our DFT code, r²SCAN+rVV10 single point with Bader charges (8 atoms, 224 k-points): 21 s on 4 vCPUs (AMD EPYC)."]}}